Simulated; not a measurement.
{"material": "amorphous GaInO₃ on SiGe₃", "family": "amorphous insulators on silicon, germanium and other cubic channels", "design": {"channel": "SiGe3", "host": "Ga", "guest": "In", "share": 0.5, "nitrogen": 0}, "what": "one periodic stack of amorphous GaInO₃ and SiGe₃(001), with two interfaces", "formula": "Ga29In29Ge64O103Si24", "method": "A stack is periodic, with two abrupt interfaces on SiGe₃(001), and has no native oxide, interlayer, hydrogen or fixed charge. The insulator has just enough extra anions to take the electrons of the faces' cut bonds. The channel is an unstrained, ordered cell of eight atoms, and not a random alloy. The insulator was melted and quenched between the faces by the learned potential PET-MAD, with every mass set to 25 u, under restraints that keep the channel whole, its back bonds free of anions, the anions apart and the film unpolarised. Then r²SCAN relaxed it for up to about eight steps at one k-point, with the channel's inner planes held, and lined up the two sides by the potentials at their atoms. The insulator's edges are medians over 6 cells of the glass alone, which PET-MAD quenched and r²SCAN relaxed. They are from PBE0 with 1/ε∞ of exact exchange, in one snapshot of PET-MAD's zero-point and 300 K vibrations. The channel's edges are HSE06's at r²SCAN's lattice, with the valence edge raised as spin–orbit coupling raises r²SCAN's. The code is our DFT code, but for the channel's lattice and spin–orbit shift and the glass's ε∞, which are VASP's.", "check_against_measurements": {"summary": "This method failed its check, against internal photoemission from one group on 12 channels and photoemission from seven groups on silicon. Between channels, a change in the insulator's conduction edge over the channel's valence edge was 0.68 eV off (root mean square), where 0.5 was allowed and predicting no change gives 0.70. A change of insulator was 0.69 eV off for electrons, against 0.64, and 0.87 for holes, against 0.92. Without silica, both were about twice as far off as predicting no change. Against internal photoemission, the conduction edges of insulators other than silica lay 0.5 eV too low on silicon, on average, and 0.5 eV too high on germanium. Barriers for holes were 0.7 eV too high on average, and Al₂O₃'s and HfO₂'s on silicon 0.9 to 2.3 eV too high. Nine of the alloy channels weren't compared, SiGe among them. The channel's gap, which the barrier for electrons subtracts, is unchecked, as are the density, the permittivity and the bonds.", "properties": {}}, "caveats": ["The potential feels no long-range field, and it sets where the ions near the interface end up, and so the interface's dipole. Melting eight pairs again in r²SCAN moved their mean barriers by up to 0.7 eV, and the standard errors leave that out.", "A stack has a gap if r²SCAN gives it over 0.3 eV at its one k-point. The others are averaged in, and the mean is unsound if they are the majority.", "By our own rule, a cell is partly crystallised if its cations' strongest Bragg peak is over half a perfect crystal's. Glassy ones have 0.15 to 0.4 of it, and some lie between.", "The hybrid's gaps of these glasses can miss those of real films by about 2 eV either way. Silica's is 9.9 eV against a measured 8.9 (Afanas'ev and Stesmans, 2000)."], "this_stack": {"electron_barrier_ev": null, "hole_barrier_ev": null, "r2scan_gap_at_one_k_point_ev": 0.199}, "mean_of_all_stacks": {"electron_barrier_ev": null, "hole_barrier_ev": null, "percent_with_a_gap": 10.0}, "partly_crystallised": false, "strongest_bragg_peak_of_the_cations": 0.191, "mean_atom_of_the_channel_faces": {"bonds_to_insulator_anions": 2.125, "bonds_to_insulator_cations": 0.0, "bonds_along_the_face": 0.0, "share_with_under_four_bonds": 0.0}, "largest_force_left_ev_angstrom": 0.107, "quench_ps": 15.3, "structure_from_learned_potential": {"lattice_angstrom": [[11.229, 0.0, 0.0], [0.0, 11.229, 0.0], [0.0, 0.0, 33.43]], "sites_fractional": [["Ge", 0.0017, 0.9735, 0.4175], ["Ge", 0.296, 0.2682, 0.4236], ["Ge", 0.9908, 0.4865, 0.4378], ["Ge", 0.2542, 0.7626, 0.4066], ["Ge", 0.4778, 0.957, 0.4218], ["Ge", 0.772, 0.2772, 0.4185], ["Ge", 0.4959, 0.4788, 0.4086], ["Ge", 0.7764, 0.7654, 0.4209], ["Ge", 0.384, 0.1178, 0.3791], ["Ge", 0.3736, 0.618, 0.3723], ["Ge", 0.8816, 0.124, 0.3809], ["Ge", 0.8852, 0.6136, 0.3833], ["Si", 0.1337, 0.3788, 0.3871], ["Si", 0.1271, 0.8822, 0.3678], ["Si", 0.6369, 0.3703, 0.3711], ["Si", 0.6298, 0.8692, 0.3791], ["Si", 0.2551, 0.008, 0.3342], ["Si", 0.2417, 0.4936, 0.337], ["Si", 0.7501, 0.0017, 0.3387], ["Si", 0.7558, 0.5042, 0.3362], ["Ge", 0.0075, 0.2551, 0.3403], ["Ge", 0.9979, 0.7452, 0.336], ["Ge", 0.5036, 0.2452, 0.3352], ["Ge", 0.5043, 0.7506, 0.3358], ["Ge", 0.1264, 0.1236, 0.2939], ["Ge", 0.3736, 0.3764, 0.2939], ["Ge", 0.1264, 0.6236, 0.2939], ["Ge", 0.3736, 0.8764, 0.2939], ["Ge", 0.6264, 0.1236, 0.2939], ["Ge", 0.8736, 0.3764, 0.2939], ["Ge", 0.6264, 0.6236, 0.2939], ["Ge", 0.8736, 0.8764, 0.2939], ["Ge", 0.0014, 0.9986, 0.251], ["Ge", 0.2486, 0.2514, 0.251], ["Ge", 0.0014, 0.4986, 0.251], ["Ge", 0.2486, 0.7514, 0.251], ["Ge", 0.5014, 0.9986, 0.251], ["Ge", 0.7486, 0.2514, 0.251], ["Ge", 0.5014, 0.4986, 0.251], ["Ge", 0.7486, 0.7514, 0.251], ["Ge", 0.3736, 0.1236, 0.209], ["Ge", 0.3736, 0.6236, 0.209], ["Ge", 0.8736, 0.1236, 0.209], ["Ge", 0.8736, 0.6236, 0.209], ["Si", 0.1264, 0.3764, 0.209], ["Si", 0.1264, 0.8764, 0.209], ["Si", 0.6264, 0.3764, 0.209], ["Si", 0.6264, 0.8764, 0.209], ["Si", 0.2486, 0.9986, 0.168], ["Si", 0.2486, 0.4986, 0.168], ["Si", 0.7486, 0.9986, 0.168], ["Si", 0.7486, 0.4986, 0.168], ["Ge", 0.0014, 0.2514, 0.1679], ["Ge", 0.0014, 0.7514, 0.1679], ["Ge", 0.5014, 0.2514, 0.1679], ["Ge", 0.5014, 0.7514, 0.1679], ["Ge", 0.1264, 0.1236, 0.126], ["Ge", 0.3736, 0.3764, 0.126], ["Ge", 0.1264, 0.6236, 0.126], ["Ge", 0.3736, 0.8764, 0.126], ["Ge", 0.6264, 0.1236, 0.126], ["Ge", 0.8736, 0.3764, 0.126], ["Ge", 0.6264, 0.6236, 0.126], ["Ge", 0.8736, 0.8764, 0.126], ["Ge", 0.0043, 0.999, 0.0824], ["Ge", 0.2517, 0.2442, 0.0807], ["Ge", 0.0075, 0.499, 0.0825], ["Ge", 0.24, 0.7561, 0.0819], ["Ge", 0.5023, 0.0007, 0.0816], ["Ge", 0.7454, 0.2573, 0.0797], ["Ge", 0.5008, 0.5001, 0.0817], ["Ge", 0.7537, 0.7449, 0.0818], ["Ge", 0.3736, 0.1147, 0.0337], ["Ge", 0.361, 0.6171, 0.042], ["Ge", 0.8729, 0.1227, 0.041], ["Ge", 0.8979, 0.6329, 0.0386], ["Si", 0.1319, 0.3749, 0.0407], ["Si", 0.1457, 0.9026, 0.0388], ["Si", 0.6234, 0.3889, 0.0342], ["Si", 0.6328, 0.8774, 0.0426], ["Si", 0.3202, 0.9951, 0.9751], ["Si", 0.2716, 0.4696, 0.9985], ["Si", 0.7773, 0.9738, 0.0011], ["Si", 0.8201, 0.5082, 0.9883], ["Ge", 0.9853, 0.2687, 0.0012], ["Ge", 0.0042, 0.7903, 0.9982], ["Ge", 0.4915, 0.2639, 0.9946], ["Ge", 0.4785, 0.7661, 0.0081], ["Ga", 0.7762, 0.684, 0.7505], ["Ga", 0.1428, 0.1436, 0.9273], ["In", 0.5663, 0.0569, 0.5916], ["In", 0.7085, 0.1779, 0.5134], ["Ga", 0.721, 0.9097, 0.8718], ["O", 0.6392, 0.1978, 0.6242], ["O", 0.3223, 0.2535, 0.7904], ["O", 0.8646, 0.6781, 0.6474], ["O", 0.2206, 0.5072, 0.9545], ["Ga", 0.398, 0.6428, 0.7947], ["O", 0.591, 0.7803, 0.6598], ["O", 0.7067, 0.8378, 0.8232], ["O", 0.9237, 0.1594, 0.6362], ["In", 0.8984, 0.9339, 0.5586], ["Ga", 0.5225, 0.4417, 0.8626], ["O", 0.8166, 0.5837, 0.9457], ["O", 0.9912, 0.8917, 0.6138], ["O", 0.0614, 0.251, 0.8062], ["Ga", 0.97, 0.8465, 0.8477], ["Ga", 0.734, 0.6816, 0.8474], ["O", 0.8855, 0.7187, 0.8705], ["O", 0.2447, 0.9972, 0.7878], ["Ga", 0.4524, 0.5216, 0.5954], ["O", 0.0318, 0.1329, 0.7168], ["O", 0.6476, 0.0404, 0.7036], ["In", 0.7373, 0.7859, 0.6195], ["O", 0.8186, 0.3682, 0.8115], ["In", 0.1309, 0.8217, 0.4894], ["O", 0.9303, 0.672, 0.732], ["Ga", 0.0868, 0.4152, 0.7034], ["O", 0.8654, 0.5194, 0.5795], ["In", 0.5822, 0.8971, 0.7809], ["Ga", 0.9605, 0.6147, 0.909], ["O", 0.358, 0.8571, 0.4329], ["In", 0.627, 0.5915, 0.9304], ["O", 0.5086, 0.2772, 0.8591], ["O", 0.2269, 0.6748, 0.5187], ["O", 0.006, 0.5334, 0.4901], ["O", 0.5095, 0.5347, 0.8175], ["O", 0.1832, 0.0832, 0.6301], ["In", 0.5358, 0.3307, 0.6437], ["In", 0.0372, 0.0304, 0.6621], ["In", 0.3721, 0.7729, 0.5349], ["Ga", 0.3122, 0.4197, 0.9197], ["O", 0.7625, 0.7768, 0.5585], ["O", 0.875, 0.8785, 0.9847], ["In", 0.6617, 0.4613, 0.7811], ["O", 0.1166, 0.3492, 0.568], ["In", 0.1565, 0.5241, 0.5435], ["O", 0.4549, 0.9922, 0.6446], ["O", 0.4724, 0.4995, 0.6528], ["In", 0.3305, 0.1376, 0.6642], ["O", 0.5217, 0.733, 0.5007], ["In", 0.2944, 0.913, 0.8403], ["O", 0.3282, 0.453, 0.5665], ["Ga", 0.8188, 0.3966, 0.8682], ["O", 0.1484, 0.7089, 0.4401], ["In", 0.8762, 0.6441, 0.5259], ["O", 0.0294, 0.2175, 0.9542], ["Ga", 0.9004, 0.2056, 0.7383], ["O", 0.1204, 0.873, 0.8662], ["In", 0.6352, 0.8725, 0.5162], ["Ga", 0.7338, 0.4332, 0.5627], ["O", 0.2737, 0.9308, 0.5176], ["O", 0.7617, 0.004, 0.5232], ["O", 0.5909, 0.4305, 0.5886], ["O", 0.3662, 0.8576, 0.9813], ["Ga", 0.3094, 0.9144, 0.7443], ["O", 0.9519, 0.4652, 0.8858], ["O", 0.5014, 0.9016, 0.5649], ["O", 0.2705, 0.043, 0.7121], ["O", 0.8731, 0.973, 0.8663], ["O", 0.2573, 0.422, 0.8643], ["O", 0.5408, 0.7272, 0.9598], ["O", 0.3779, 0.3766, 0.9815], ["In", 0.1815, 0.1571, 0.7539], ["Ga", 0.6032, 0.1808, 0.7344], ["O", 0.4306, 0.806, 0.8058], ["In", 0.3819, 0.3723, 0.7405], ["In", 0.4133, 0.8171, 0.6214], ["O", 0.2816, 0.1934, 0.4683], ["O", 0.8077, 0.2322, 0.8792], ["Ga", 0.1715, 0.7799, 0.9098], ["O", 0.9336, 0.9156, 0.7016], ["Ga", 0.9739, 0.3934, 0.7937], ["O", 0.6745, 0.4832, 0.9966], ["O", 0.2455, 0.8432, 0.5934], ["O", 0.6033, 0.0076, 0.8887], ["O", 0.2853, 0.2467, 0.9145], ["O", 0.0477, 0.5292, 0.8078], ["O", 0.3704, 0.0968, 0.8537], ["In", 0.1881, 0.0156, 0.5703], ["O", 0.7071, 0.0305, 0.9639], ["O", 0.9652, 0.3631, 0.7398], ["O", 0.2978, 0.1556, 0.5551], ["O", 0.4007, 0.3835, 0.4365], ["O", 0.0802, 0.9819, 0.4615], ["O", 0.522, 0.9908, 0.4718], ["O", 0.3305, 0.8167, 0.8941], ["O", 0.4199, 0.0335, 0.9397], ["Ga", 0.9539, 0.7581, 0.6857], ["O", 0.2194, 0.3121, 0.7149], ["O", 0.7396, 0.8443, 0.746], ["O", 0.7652, 0.6076, 0.8], ["O", 0.1205, 0.6338, 0.8895], ["Ga", 0.4669, 0.1893, 0.8127], ["O", 0.6644, 0.579, 0.7289], ["O", 0.9898, 0.7934, 0.5289], ["O", 0.4628, 0.4945, 0.9102], ["O", 0.4674, 0.8716, 0.7299], ["O", 0.8766, 0.0839, 0.7793], ["In", 0.4947, 0.8655, 0.9193], ["O", 0.4772, 0.2451, 0.7002], ["In", 0.9706, 0.2392, 0.5812], ["O", 0.453, 0.6767, 0.5835], ["O", 0.7228, 0.5286, 0.5172], ["O", 0.5525, 0.0849, 0.7804], ["Ga", 0.5504, 0.9256, 0.6858], ["O", 0.6478, 0.7525, 0.8912], ["O", 0.8809, 0.8781, 0.4304], ["Ga", 0.2765, 0.2994, 0.5791], ["Ga", 0.6251, 0.617, 0.4857], ["Ga", 0.2254, 0.6795, 0.6962], ["Ga", 0.1653, 0.5468, 0.8468], ["O", 0.0446, 0.7435, 0.9469], ["Ga", 0.8855, 0.9285, 0.7568], ["In", 0.22, 0.2448, 0.8463], ["O", 0.0137, 0.4315, 0.6553], ["In", 0.7619, 0.1141, 0.6596], ["O", 0.9783, 0.8342, 0.7923], ["O", 0.195, 0.0056, 0.9508], ["In", 0.3885, 0.0906, 0.5048], ["O", 0.6807, 0.2226, 0.4562], ["O", 0.3658, 0.2732, 0.625], ["O", 0.5531, 0.3146, 0.7708], ["O", 0.807, 0.2865, 0.5523], ["O", 0.2143, 0.7829, 0.7395], ["O", 0.5425, 0.1503, 0.5383], ["In", 0.0866, 0.6784, 0.7708], ["O", 0.7273, 0.9711, 0.6169], ["O", 0.7551, 0.2336, 0.715], ["O", 0.0178, 0.0775, 0.5545], ["O", 0.8785, 0.3722, 0.4421], ["O", 0.0963, 0.135, 0.8745], ["In", 0.6982, 0.1521, 0.9203], ["O", 0.8795, 0.379, 0.9827], ["O", 0.5422, 0.2412, 0.9407], ["O", 0.0773, 0.6201, 0.5923], ["O", 0.7461, 0.7339, 0.4733], ["In", 0.9334, 0.1383, 0.8411], ["Ga", 0.1052, 0.7727, 0.6091], ["In", 0.5136, 0.6304, 0.6951], ["O", 0.105, 0.7424, 0.6645], ["Ga", 0.9581, 0.5484, 0.624], ["O", 0.599, 0.5563, 0.4376], ["O", 0.361, 0.713, 0.6703], ["O", 0.6845, 0.4997, 0.8743], ["Ga", 0.4309, 0.1644, 0.9033], ["O", 0.1531, 0.556, 0.7225], ["O", 0.4081, 0.561, 0.7442], ["O", 0.2433, 0.65, 0.8123]]}, "structure_after_r2scan": {"lattice_angstrom": [[11.229, 0.0, 0.0], [0.0, 11.229, 0.0], [0.0, 0.0, 33.43]], "sites_fractional": [["Ge", 0.9941, 0.975, 0.4177], ["Ge", 0.2878, 0.27, 0.4232], ["Ge", 0.978, 0.4838, 0.4376], ["Ge", 0.2493, 0.7631, 0.4079], ["Ge", 0.4697, 0.96, 0.4221], ["Ge", 0.7643, 0.277, 0.4176], ["Ge", 0.4894, 0.4756, 0.4079], ["Ge", 0.7691, 0.7701, 0.4209], ["Ge", 0.3766, 0.1194, 0.3796], ["Ge", 0.3692, 0.6194, 0.3736], ["Ge", 0.8767, 0.1249, 0.3813], ["Ge", 0.8769, 0.6154, 0.3845], ["Si", 0.1285, 0.3799, 0.3879], ["Si", 0.123, 0.8826, 0.3693], ["Si", 0.6321, 0.3712, 0.3706], ["Si", 0.6239, 0.8732, 0.38], ["Si", 0.2517, 0.0052, 0.3342], ["Si", 0.2404, 0.494, 0.337], ["Si", 0.7484, 0.0012, 0.3383], ["Si", 0.7535, 0.5035, 0.3357], ["Ge", 0.0054, 0.2546, 0.3401], ["Ge", 0.9963, 0.7439, 0.3363], ["Ge", 0.5011, 0.2431, 0.3349], ["Ge", 0.5022, 0.7499, 0.3361], ["Ge", 0.1264, 0.1236, 0.2939], ["Ge", 0.3736, 0.3764, 0.2939], ["Ge", 0.1264, 0.6236, 0.2939], ["Ge", 0.3736, 0.8764, 0.2939], ["Ge", 0.6264, 0.1236, 0.2939], ["Ge", 0.8736, 0.3764, 0.2939], ["Ge", 0.6264, 0.6236, 0.2939], ["Ge", 0.8736, 0.8764, 0.2939], ["Ge", 0.0014, 0.9986, 0.251], ["Ge", 0.2486, 0.2514, 0.251], ["Ge", 0.0014, 0.4986, 0.251], ["Ge", 0.2486, 0.7514, 0.251], ["Ge", 0.5014, 0.9986, 0.251], ["Ge", 0.7486, 0.2514, 0.251], ["Ge", 0.5014, 0.4986, 0.251], ["Ge", 0.7486, 0.7514, 0.251], ["Ge", 0.3736, 0.1236, 0.209], ["Ge", 0.3736, 0.6236, 0.209], ["Ge", 0.8736, 0.1236, 0.209], ["Ge", 0.8736, 0.6236, 0.209], ["Si", 0.1264, 0.3764, 0.209], ["Si", 0.1264, 0.8764, 0.209], ["Si", 0.6264, 0.3764, 0.209], ["Si", 0.6264, 0.8764, 0.209], ["Si", 0.2486, 0.9986, 0.168], ["Si", 0.2486, 0.4986, 0.168], ["Si", 0.7486, 0.9986, 0.168], ["Si", 0.7486, 0.4986, 0.168], ["Ge", 0.0014, 0.2514, 0.1679], ["Ge", 0.0014, 0.7514, 0.1679], ["Ge", 0.5014, 0.2514, 0.1679], ["Ge", 0.5014, 0.7514, 0.1679], ["Ge", 0.1264, 0.1236, 0.126], ["Ge", 0.3736, 0.3764, 0.126], ["Ge", 0.1264, 0.6236, 0.126], ["Ge", 0.3736, 0.8764, 0.126], ["Ge", 0.6264, 0.1236, 0.126], ["Ge", 0.8736, 0.3764, 0.126], ["Ge", 0.6264, 0.6236, 0.126], ["Ge", 0.8736, 0.8764, 0.126], ["Ge", 0.0047, 0.9997, 0.0826], ["Ge", 0.2511, 0.245, 0.0817], ["Ge", 0.0044, 0.5017, 0.0833], ["Ge", 0.2385, 0.7574, 0.0823], ["Ge", 0.5004, 0.0022, 0.0825], ["Ge", 0.745, 0.2587, 0.0807], ["Ge", 0.4974, 0.5012, 0.0826], ["Ge", 0.7521, 0.7467, 0.0827], ["Ge", 0.3751, 0.1198, 0.0353], ["Ge", 0.3584, 0.6186, 0.042], ["Ge", 0.8728, 0.1253, 0.0423], ["Ge", 0.8955, 0.6381, 0.0394], ["Si", 0.1281, 0.3754, 0.0425], ["Si", 0.1464, 0.9034, 0.0381], ["Si", 0.6196, 0.389, 0.0364], ["Si", 0.6308, 0.879, 0.0436], ["Si", 0.3013, 0.9981, 0.9815], ["Si", 0.2656, 0.47, 0.0002], ["Si", 0.7728, 0.9798, 0.0031], ["Si", 0.8117, 0.5135, 0.9906], ["Ge", 0.9814, 0.2732, 0.0026], ["Ge", 0.9992, 0.7955, 0.9995], ["Ge", 0.487, 0.269, 0.9968], ["Ge", 0.4775, 0.7672, 0.0093], ["Ga", 0.7526, 0.6814, 0.7482], ["Ga", 0.1279, 0.1468, 0.9289], ["In", 0.5509, 0.056, 0.5897], ["In", 0.6803, 0.1788, 0.5109], ["Ga", 0.7006, 0.911, 0.8737], ["O", 0.6089, 0.1975, 0.6252], ["O", 0.3007, 0.2518, 0.7915], ["O", 0.837, 0.6758, 0.6479], ["O", 0.2093, 0.5068, 0.9571], ["Ga", 0.3799, 0.6411, 0.7959], ["O", 0.5652, 0.7806, 0.6597], ["O", 0.6889, 0.8513, 0.8231], ["O", 0.895, 0.1614, 0.6351], ["In", 0.8759, 0.9329, 0.5577], ["Ga", 0.5034, 0.4377, 0.8641], ["O", 0.8049, 0.5847, 0.9471], ["O", 0.9614, 0.8885, 0.614], ["O", 0.039, 0.251, 0.8076], ["Ga", 0.9523, 0.849, 0.848], ["Ga", 0.721, 0.6958, 0.844], ["O", 0.8716, 0.7166, 0.8694], ["O", 0.2247, 0.9949, 0.7882], ["Ga", 0.4263, 0.5224, 0.5936], ["O", 0.0065, 0.1332, 0.716], ["O", 0.6202, 0.0406, 0.7045], ["In", 0.7129, 0.7867, 0.6197], ["O", 0.7948, 0.3701, 0.8118], ["In", 0.1102, 0.8226, 0.4884], ["O", 0.9081, 0.6715, 0.7317], ["Ga", 0.0623, 0.4167, 0.7044], ["O", 0.8368, 0.5153, 0.5808], ["In", 0.5602, 0.8985, 0.7801], ["Ga", 0.9399, 0.6096, 0.9078], ["O", 0.3534, 0.8571, 0.4345], ["In", 0.6134, 0.5949, 0.9284], ["O", 0.4876, 0.2731, 0.8613], ["O", 0.2021, 0.68, 0.5213], ["O", 0.9895, 0.5342, 0.4906], ["O", 0.4899, 0.5309, 0.8189], ["O", 0.1566, 0.081, 0.6299], ["In", 0.5051, 0.3319, 0.643], ["In", 0.008, 0.0319, 0.6609], ["In", 0.3525, 0.7742, 0.533], ["Ga", 0.2896, 0.4245, 0.9184], ["O", 0.7422, 0.7775, 0.559], ["O", 0.871, 0.8857, 0.9866], ["In", 0.6379, 0.4609, 0.7808], ["O", 0.0884, 0.3499, 0.5683], ["In", 0.1301, 0.5246, 0.5417], ["O", 0.4296, 0.9925, 0.644], ["O", 0.448, 0.5033, 0.651], ["In", 0.3059, 0.1351, 0.6628], ["O", 0.5028, 0.7289, 0.5007], ["In", 0.2769, 0.9109, 0.8407], ["O", 0.3, 0.4539, 0.5657], ["Ga", 0.7967, 0.3912, 0.8684], ["O", 0.144, 0.7074, 0.4415], ["In", 0.8562, 0.6441, 0.5267], ["O", 0.0168, 0.2305, 0.954], ["Ga", 0.8763, 0.2048, 0.7388], ["O", 0.1031, 0.8692, 0.8664], ["In", 0.6149, 0.8711, 0.5148], ["Ga", 0.7064, 0.4323, 0.5618], ["O", 0.2556, 0.9334, 0.5181], ["O", 0.7299, 0.0092, 0.5291], ["O", 0.5621, 0.4287, 0.5868], ["O", 0.3642, 0.8625, 0.9838], ["Ga", 0.2842, 0.9155, 0.7435], ["O", 0.9302, 0.461, 0.8854], ["O", 0.4816, 0.9002, 0.5647], ["O", 0.2484, 0.0465, 0.7123], ["O", 0.855, 0.9709, 0.8689], ["O", 0.2326, 0.4213, 0.8645], ["O", 0.5349, 0.7315, 0.9598], ["O", 0.3704, 0.377, 0.9857], ["In", 0.1566, 0.157, 0.754], ["Ga", 0.5768, 0.1812, 0.735], ["O", 0.4147, 0.8029, 0.8074], ["In", 0.3576, 0.3718, 0.7413], ["In", 0.3867, 0.8186, 0.6207], ["O", 0.2656, 0.1998, 0.4688], ["O", 0.7887, 0.2283, 0.8802], ["Ga", 0.1524, 0.7759, 0.9099], ["O", 0.9122, 0.9136, 0.7017], ["Ga", 0.9513, 0.3925, 0.7946], ["O", 0.6684, 0.4888, 0.0011], ["O", 0.2174, 0.8462, 0.5943], ["O", 0.5843, 0.0051, 0.8935], ["O", 0.2674, 0.2518, 0.9167], ["O", 0.0254, 0.5297, 0.8077], ["O", 0.35, 0.0949, 0.8557], ["In", 0.1654, 0.0169, 0.5694], ["O", 0.7001, 0.0408, 0.9673], ["O", 0.9409, 0.3626, 0.7407], ["O", 0.2748, 0.1579, 0.5556], ["O", 0.3968, 0.3805, 0.4368], ["O", 0.0689, 0.9874, 0.463], ["O", 0.5098, 0.9934, 0.4733], ["O", 0.3099, 0.8169, 0.8962], ["O", 0.397, 0.0396, 0.943], ["Ga", 0.9296, 0.7571, 0.6849], ["O", 0.1925, 0.3145, 0.7171], ["O", 0.7174, 0.8423, 0.7462], ["O", 0.74, 0.6111, 0.799], ["O", 0.1011, 0.6284, 0.8907], ["Ga", 0.4456, 0.1888, 0.8139], ["O", 0.6397, 0.577, 0.7281], ["O", 0.969, 0.7946, 0.5288], ["O", 0.4394, 0.4962, 0.9104], ["O", 0.4423, 0.873, 0.7298], ["O", 0.8561, 0.0823, 0.7797], ["In", 0.4685, 0.8721, 0.923], ["O", 0.4518, 0.2463, 0.7005], ["In", 0.9418, 0.2399, 0.5796], ["O", 0.4233, 0.6778, 0.5831], ["O", 0.7026, 0.5331, 0.5179], ["O", 0.5307, 0.0848, 0.7816], ["Ga", 0.5252, 0.9263, 0.685], ["O", 0.6361, 0.7492, 0.8893], ["O", 0.8806, 0.873, 0.4339], ["Ga", 0.2479, 0.3015, 0.5789], ["Ga", 0.6096, 0.6188, 0.4838], ["Ga", 0.1992, 0.6807, 0.6954], ["Ga", 0.1435, 0.5467, 0.8461], ["O", 0.0342, 0.747, 0.9487], ["Ga", 0.8628, 0.9277, 0.7567], ["In", 0.1987, 0.2422, 0.8465], ["O", 0.9905, 0.4356, 0.6564], ["In", 0.7343, 0.1183, 0.6606], ["O", 0.9566, 0.8353, 0.7927], ["O", 0.1763, 0.0154, 0.9568], ["In", 0.367, 0.0925, 0.5045], ["O", 0.6673, 0.2178, 0.4534], ["O", 0.3315, 0.2798, 0.6264], ["O", 0.5295, 0.313, 0.7719], ["O", 0.7771, 0.2846, 0.5519], ["O", 0.1859, 0.7866, 0.738], ["O", 0.5171, 0.1565, 0.5384], ["In", 0.0642, 0.68, 0.7708], ["O", 0.6997, 0.971, 0.6203], ["O", 0.7299, 0.2333, 0.7162], ["O", 0.9938, 0.0771, 0.555], ["O", 0.8686, 0.3684, 0.4441], ["O", 0.0788, 0.1326, 0.8765], ["In", 0.6788, 0.1531, 0.9217], ["O", 0.8711, 0.3838, 0.9879], ["O", 0.5271, 0.2434, 0.9429], ["O", 0.0455, 0.6199, 0.5903], ["O", 0.7288, 0.7391, 0.4736], ["In", 0.9144, 0.1353, 0.8425], ["Ga", 0.0779, 0.7715, 0.6073], ["In", 0.4878, 0.6306, 0.6947], ["O", 0.0784, 0.7361, 0.6628], ["Ga", 0.9314, 0.5479, 0.6241], ["O", 0.5957, 0.5468, 0.4376], ["O", 0.3355, 0.7153, 0.6705], ["O", 0.6617, 0.4837, 0.8787], ["Ga", 0.4096, 0.1664, 0.9055], ["O", 0.1309, 0.5573, 0.7232], ["O", 0.3874, 0.5613, 0.7452], ["O", 0.2233, 0.6511, 0.8127]]}, "definitions": "The barrier for holes is the channel's valence edge less the insulator's, and that for electrons is the insulator's conduction edge less the channel's. By our own rule, the glass's valence edge passes over one filled level for every 20 anions, which in oxides usually puts it 0.2 to 0.7 eV under the highest, and with nitrogen can put it further. Its conduction edge passes over up to as many empty levels that are spread over fewer than ten atoms.", "notes_on_the_results": {"why_null": "Most of this design's stacks have no gap, so charge can cross their interfaces and pin the line-up. The mean barriers are left null, as are those of each stack with no gap."}, "run_times": ["r²SCAN and HSE06 on the channel's crystal in our DFT code (8 atoms): 227 s on 16 vCPUs (AMD EPYC).", "melt, quench and vibrations of the glass with PET-MAD, 6 runs (120 atoms): 2,327 to 3,367 s each on 4 vCPUs (AMD EPYC).", "r²SCAN relaxation of the glass in our DFT code, 6 runs (120 atoms): 232 to 1,152 s each on 16 vCPUs (Intel Xeon).", "levels of the glass in our DFT code, once with HSE06 and twice with dielectric-dependent PBE0, 6 runs (120 atoms): 432 to 742 s each on 16 vCPUs (AMD EPYC, Intel Xeon).", "melt and quench of the insulator on the channel with PET-MAD, 10 runs (249 atoms): 565 to 1,381 s each on 16 vCPUs (AMD EPYC, Intel Xeon).", "r²SCAN relaxation of the stack in our DFT code, 10 runs (249 atoms): 275 to 1,226 s each on 16 vCPUs (AMD EPYC, Intel Xeon)."]}